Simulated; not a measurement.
{"material": "amorphous SiO₂/largely crystalline HfO₂ with an oxide layer of 50% B and 50% In", "family": "dipole layers between amorphous silica and largely crystalline hafnia", "design": {"dopant": "B", "codopant": "In", "share": 50}, "added_cations_1e14_per_cm2": {"B": 3.63, "In": 3.63}, "method": "Learned potentials made this structure. NEP89 quenched the two films, and PET-MAD relaxed them, and then, with every mass set to 25 u, melted the middle of the stack at 5000 K, held it at 3200 K for 4.5 ps, cooled it to 1400 K in 9 ps and then to 100 K, and relaxed it. r²SCAN at 500 eV (PAW, Γ point, dipole correction) then relaxed it for up to 12 steps, towards 0.12 eV/Å. Atoms tagged 0 stayed where the potentials put them, and those tagged 2 moved as one body. The undoped stacks' and crystalline oxides' values were calculated beforehand in the DFT code, with the same PAW files. A threshold shift is the vacuum step of a blank, which is the same stack with a layer of HfO₂, less this stack's.", "check_against_measurements": "This method missed its check: for six elements, differences between mean shifts were 0.32 V off, where 0.25 was allowed and predicting no change gives 0.44. That supports a large change's direction, and not its size. The other quantities are unchecked. No measured shift was compared for B. No measured shift was compared for In.", "limits": "There is no silicon channel, gate metal or fixed charge, and the layer was put at the interface by hand. The potentials have no explicit long-range electrostatics. PET-MAD's energies favour large dipoles more than r²SCAN's do, so it probably exaggerates differences between layers. The slab's free faces can set its gap. The melt's height is fixed by an assumed volume for each oxide, which the added thickness mostly repeats.", "note": "This is one small glass. Its step scatters from glass to glass by 0.6 to 1.2 V, depending on the layer, so only the mean of many is a prediction. A state's shares are as the DFT code divides it among the atoms, and another division would give other shares.", "zero_of_the_shifts": "The blank only adds HfO₂ to HfO₂, which should shift nothing, yet its vacuum step lies 0.26 ± 0.05 V from that of the stack with no layer, for an unknown cause. So the zero of these shifts is unsure by about that much, and those from the blank were mostly more negative than the measured ones. This layer's mean shift is negative from the blank and positive from the stack with no layer, so the calculation doesn't show which way it moves a threshold.", "threshold_shift_of_all_cells_V": {"mean": -0.071, "standard_error": 0.074, "cells": 126, "mean_from_the_stack_with_no_layer": 0.189}, "r2SCAN": {"vacuum_step_hafnia_less_silica_eV": -0.195, "slab_gap_eV": 3.555, "highest_filled_state_shares": {"O": 0.95, "Si": 0.0, "Hf": 0.05, "B": 0.0, "In": 0.0}, "lowest_empty_state_shares": {"O": 0.52, "Si": 0.01, "Hf": 0.05, "B": 0.02, "In": 0.4}, "threshold_shift_V": -1.39, "largest_force_left_eV_per_angstrom": 0.101, "dopants": {"B": {"effective_coordination_number": 3.3, "oxygen_bond_angstrom": 1.419, "share_of_its_oxygens_on_Si": 0.08, "share_of_its_oxygens_on_Hf": 0.69}, "In": {"effective_coordination_number": 4.36, "oxygen_bond_angstrom": 2.092, "share_of_its_oxygens_on_Si": 0.0, "share_of_its_oxygens_on_Hf": 0.82}}, "Si_O_Si_bridges": 47, "oxygens_on_one_Si": 2, "O_O_bonds": 0}, "structure_from_the_learned_potentials": {"cell_angstrom": [10.5, 10.5, 29.0], "elements": "O O Si O O O O Si O O O Si O O O Si O Si Si O O O O O O O Si O Si Si O O O Si O O Si O Si O Si O O O O Si O O Si O Si O O O O Si O O Si O O Si Si O O Si Si O Si Si O O O Hf O Hf O Hf Hf Hf Hf Hf O O O O O Hf O O O O O O O Hf O Hf O Hf O Hf O O Hf O Hf O Hf O O O Hf O O O O Hf O O O O O Hf O Hf Hf O O O Hf O Hf O O O O Hf O Hf O O O O O B O O In O In In In O O O O O B O O O B B", "tags": "01110110011110011111010011011001010100000110011000001100011110110000110111122212122222121112121122212221112212111122212212121121121111112222212111111111111111111111", "positions_angstrom": [[8.967, 6.445, 8.309], [7.774, 8.588, 12.688], [0.967, 3.145, 13.344], [4.928, 6.772, 9.881], [9.405, 0.626, 8.195], [8.361, 5.939, 12.552], [9.308, 4.871, 10.432], [9.169, 3.607, 6.44], [5.308, 5.463, 5.482], [2.509, 3.562, 13.074], [6.334, 1.749, 11.135], [7.47, 7.147, 11.947], [3.576, 7.865, 11.845], [7.286, 8.563, 8.073], [1.901, 3.538, 7.722], [0.709, 0.296, 11.981], [8.37, 10.428, 10.734], [2.064, 4.394, 9.069], [9.591, 10.345, 9.599], [2.845, 9.477, 9.833], [4.008, 9.13, 7.562], [3.692, 4.624, 9.137], [6.119, 5.39, 7.914], [0.86, 5.498, 8.982], [4.559, 10.376, 11.552], [7.654, 0.805, 13.183], [3.455, 10.267, 8.557], [8.265, 3.226, 12.085], [3.268, 9.387, 11.394], [6.698, 5.622, 6.362], [3.082, 10.198, 5.4], [0.415, 0.332, 10.376], [2.336, 0.606, 7.734], [8.446, 10.022, 12.318], [7.866, 4.524, 6.015], [0.697, 1.797, 12.488], [9.377, 0.523, 6.568], [7.292, 7.122, 6.006], [1.704, 3.716, 6.12], [3.676, 7.601, 5.266], [1.979, 0.696, 6.139], [2.063, 9.974, 12.301], [5.932, 6.801, 12.283], [3.804, 6.419, 7.446], [4.608, 0.813, 9.08], [3.121, 3.765, 11.607], [6.171, 3.036, 13.631], [8.884, 2.026, 6.116], [8.414, 7.812, 8.984], [9.402, 3.874, 8.025], [4.685, 5.792, 8.637], [0.396, 0.261, 5.991], [1.866, 3.783, 10.552], [10.424, 7.22, 19.524], [2.661, 4.949, 5.557], [9.754, 5.168, 8.93], [0.123, 4.007, 5.758], [10.497, 4.339, 12.794], [7.012, 2.322, 12.495], [3.94, 5.168, 11.737], [7.728, 7.399, 10.387], [7.172, 8.71, 6.439], [9.127, 4.597, 12.005], [3.933, 2.452, 11.146], [8.358, 9.813, 6.07], [4.127, 9.036, 5.945], [3.829, 6.07, 5.863], [2.122, 2.226, 5.563], [4.555, 6.627, 11.458], [4.862, 1.23, 10.677], [5.762, 9.239, 5.773], [9.688, 8.768, 9.233], [0.663, 9.074, 16.977], [10.344, 3.797, 16.343], [3.913, 3.67, 20.155], [3.828, 9.43, 22.199], [0.327, 5.549, 23.679], [2.075, 1.593, 23.302], [3.138, 5.245, 17.063], [7.324, 4.186, 22.209], [5.568, 6.871, 19.577], [2.077, 6.846, 23.307], [9.066, 5.596, 21.727], [7.328, 7.994, 23.734], [9.064, 0.345, 21.716], [0.326, 7.992, 23.73], [6.92, 3.204, 17.425], [0.326, 4.183, 22.204], [5.241, 8.552, 18.353], [0.793, 2.847, 14.881], [2.308, 7.34, 17.767], [5.579, 8.316, 21.918], [9.761, 5.238, 17.678], [2.075, 5.595, 21.724], [8.779, 7.852, 17.472], [5.547, 0.038, 19.441], [7.324, 2.741, 23.731], [7.326, 9.432, 22.199], [9.073, 3.07, 21.915], [8.788, 8.503, 19.292], [9.075, 8.316, 21.915], [0.325, 9.431, 22.2], [7.32, 0.299, 23.673], [7.348, 1.563, 15.536], [6.671, 3.827, 15.492], [6.957, 1.578, 19.406], [9.072, 1.595, 23.301], [5.574, 3.069, 21.918], [2.035, 3.363, 19.525], [5.577, 5.598, 21.725], [2.129, 0.558, 16.623], [9.894, 2.034, 17.366], [0.17, 6.989, 16.975], [7.299, 4.215, 20.1], [3.828, 0.296, 23.672], [2.078, 3.066, 21.912], [0.326, 2.739, 23.724], [7.885, 1.305, 17.646], [5.573, 0.346, 21.714], [3.826, 7.99, 23.729], [7.157, 9.423, 20.138], [2.076, 8.316, 21.915], [9.998, 9.993, 12.714], [5.578, 6.845, 23.312], [6.605, 10.215, 17.513], [5.765, 3.38, 19.133], [5.574, 1.592, 23.302], [8.342, 9.961, 15.018], [2.132, 3.298, 17.524], [0.318, 0.298, 23.672], [0.577, 0.35, 17.976], [1.806, 1.282, 19.433], [2.003, 7.098, 19.816], [9.178, 10.395, 18.523], [3.84, 7.385, 20.36], [0.267, 4.051, 20.135], [7.323, 5.549, 23.689], [9.075, 6.846, 23.311], [3.823, 2.738, 23.731], [3.826, 4.182, 22.206], [2.073, 0.343, 21.719], [7.58, 6.898, 19.677], [3.826, 5.548, 23.681], [2.311, 5.331, 18.974], [4.654, 1.669, 18.501], [5.525, 6.85, 15.852], [8.639, 4.006, 15.381], [1.353, 5.407, 16.162], [3.616, 1.912, 16.72], [4.188, 6.728, 15.998], [9.049, 5.292, 19.584], [2.792, 9.001, 16.64], [8.148, 7.946, 15.478], [9.904, 7.059, 15.183], [1.171, 9.594, 19.835], [5.12, 5.344, 18.429], [4.474, 3.723, 16.176], [3.57, 10.132, 20.101], [2.196, 0.098, 20.201], [4.559, 9.912, 16.412], [6.413, 5.885, 15.455], [6.156, 8.112, 16.112], [5.637, 9.21, 17.065], [7.76, 0.593, 14.721]]}, "structure_after_r2SCAN": {"cell_angstrom": [10.5, 10.5, 29.0], "elements": "O O Si O O O O Si O O O Si O O O Si O Si Si O O O O O O O Si O Si Si O O O Si O O Si O Si O Si O O O O Si O O Si O Si O O O O Si O O Si O O Si Si O O Si Si O Si Si O O O Hf O Hf O Hf Hf Hf Hf Hf O O O O O Hf O O O O O O O Hf O Hf O Hf O Hf O O Hf O Hf O Hf O O O Hf O O O O Hf O O O O O Hf O Hf Hf O O O Hf O Hf O O O O Hf O Hf O O O O O B O O In O In In In O O O O O B O O O B B", "tags": "01110110011110011111010011011001010100000110011000001100011110110000110111122212122222121112121122212221112212111122212212121121121111112222212111111111111111111111", "positions_angstrom": [[8.967, 6.445, 8.309], [7.752, 8.592, 12.636], [0.912, 3.14, 13.334], [4.896, 6.775, 9.881], [9.405, 0.626, 8.195], [8.328, 5.937, 12.518], [9.303, 4.852, 10.425], [9.169, 3.607, 6.44], [5.308, 5.463, 5.482], [2.464, 3.559, 13.094], [6.334, 1.76, 11.06], [7.45, 7.149, 11.922], [3.562, 7.885, 11.85], [7.286, 8.563, 8.073], [1.901, 3.538, 7.722], [0.688, 0.316, 11.967], [8.365, 10.429, 10.727], [2.066, 4.394, 9.073], [9.58, 10.343, 9.599], [2.849, 9.475, 9.829], [4.008, 9.13, 7.562], [3.695, 4.618, 9.124], [6.119, 5.39, 7.914], [0.86, 5.498, 8.982], [4.55, 10.396, 11.551], [7.582, 0.805, 13.14], [3.455, 10.267, 8.557], [8.222, 3.229, 12.086], [3.26, 9.407, 11.396], [6.698, 5.622, 6.362], [3.082, 10.198, 5.4], [0.41, 0.318, 10.36], [2.336, 0.606, 7.734], [8.422, 10.032, 12.32], [7.866, 4.524, 6.015], [0.678, 1.836, 12.402], [9.377, 0.523, 6.568], [7.292, 7.122, 6.006], [1.704, 3.716, 6.12], [3.676, 7.601, 5.266], [1.979, 0.696, 6.139], [2.046, 10.002, 12.28], [5.914, 6.806, 12.262], [3.804, 6.419, 7.446], [4.608, 0.813, 9.08], [3.1, 3.766, 11.635], [6.022, 2.985, 13.529], [8.884, 2.026, 6.116], [8.414, 7.812, 8.984], [9.402, 3.874, 8.025], [4.685, 5.792, 8.637], [0.396, 0.261, 5.991], [1.868, 3.783, 10.551], [10.085, 7.045, 19.486], [2.661, 4.949, 5.557], [9.754, 5.168, 8.93], [0.123, 4.007, 5.758], [10.461, 4.35, 12.793], [6.963, 2.317, 12.452], [3.896, 5.185, 11.749], [7.702, 7.389, 10.361], [7.172, 8.71, 6.439], [9.093, 4.594, 12.0], [3.928, 2.467, 11.157], [8.358, 9.813, 6.07], [4.127, 9.036, 5.945], [3.829, 6.07, 5.863], [2.122, 2.226, 5.563], [4.526, 6.637, 11.463], [4.851, 1.245, 10.668], [5.762, 9.239, 5.773], [9.686, 8.766, 9.23], [0.334, 8.914, 16.938], [10.062, 3.631, 16.286], [3.567, 3.496, 20.08], [3.47, 9.264, 22.122], [-0.032, 5.383, 23.602], [1.717, 1.428, 23.225], [2.833, 5.106, 17.012], [6.966, 4.02, 22.132], [5.227, 6.718, 19.552], [1.718, 6.68, 23.23], [8.708, 5.431, 21.65], [6.97, 7.828, 23.656], [8.706, 0.18, 21.639], [-0.032, 7.826, 23.652], [6.633, 3.073, 17.376], [-0.032, 4.017, 22.127], [4.901, 8.399, 18.273], [0.652, 2.762, 14.84], [1.979, 7.174, 17.721], [5.221, 8.15, 21.841], [9.469, 5.068, 17.6], [1.717, 5.43, 21.646], [8.46, 7.672, 17.441], [5.19, -0.122, 19.367], [6.965, 2.575, 23.654], [6.967, 9.266, 22.122], [8.714, 2.904, 21.838], [8.452, 8.346, 19.256], [8.717, 8.15, 21.838], [-0.033, 9.265, 22.123], [6.962, 0.133, 23.596], [7.025, 1.435, 15.48], [6.402, 3.698, 15.454], [6.6, 1.418, 19.349], [8.714, 1.43, 23.224], [5.216, 2.904, 21.84], [1.687, 3.209, 19.461], [5.219, 5.432, 21.648], [1.804, 0.397, 16.591], [9.572, 1.865, 17.274], [-0.138, 6.842, 16.896], [6.948, 4.057, 20.021], [3.469, 0.13, 23.595], [1.719, 2.901, 21.835], [-0.032, 2.574, 23.647], [7.546, 1.142, 17.607], [5.215, 0.181, 21.636], [3.468, 7.825, 23.652], [6.798, 9.256, 20.06], [1.718, 8.151, 21.838], [9.974, 10.04, 12.724], [5.219, 6.679, 23.235], [6.298, 10.05, 17.429], [5.42, 3.229, 19.048], [5.216, 1.426, 23.225], [8.138, 9.886, 14.939], [1.808, 3.158, 17.458], [-0.04, 0.133, 23.595], [0.228, 0.191, 17.918], [1.456, 1.129, 19.369], [1.65, 6.92, 19.777], [8.835, 10.23, 18.456], [3.488, 7.254, 20.289], [-0.09, 3.885, 20.06], [6.965, 5.384, 23.612], [8.717, 6.681, 23.234], [3.465, 2.573, 23.654], [3.468, 4.017, 22.129], [1.715, 0.178, 21.642], [7.237, 6.741, 19.612], [3.468, 5.383, 23.604], [1.98, 5.166, 18.917], [4.329, 1.51, 18.398], [5.235, 6.698, 15.794], [8.376, 3.836, 15.291], [1.052, 5.281, 16.09], [3.265, 1.778, 16.633], [3.902, 6.571, 15.955], [8.703, 5.131, 19.5], [2.497, 8.865, 16.679], [7.857, 7.892, 15.464], [9.587, 6.966, 15.113], [0.809, 9.439, 19.771], [4.773, 5.206, 18.388], [4.18, 3.58, 16.126], [3.21, 9.979, 20.012], [1.837, -0.056, 20.129], [4.246, 9.749, 16.327], [6.127, 5.735, 15.408], [5.854, 7.97, 16.034], [5.315, 9.06, 16.988], [7.548, 0.522, 14.672]]}, "run_times": ["melt and quench of 2 cells with the learned potential PET-MAD, 64 runs (164 atoms): 2,041 to 6,182 s each on 4 vCPUs (AMD EPYC, Intel Xeon).", "r²SCAN relaxation, 128 runs (164 atoms): 115 to 1,090 s each on 16 vCPUs (AMD EPYC, Intel Xeon).", "HSE06 single point, 4 runs (164 atoms): 442 to 849 s each on 16 vCPUs (AMD EPYC, Intel Xeon)."]}